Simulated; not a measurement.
{"formula": "Cs3Cr2I9", "space_group": "R-3c", "property": "refractive index and optical absorption", "method": {"name": "r²SCAN+U+rVV10 by independent particles, moved to HSE06's gap, without excitons, local fields, phonons or spin–orbit coupling", "program": "dft", "known_error": "We have no test on magnets, and in our tests on 54 other crystals with direct gaps over 1.2 eV, it missed the refractive index measured below the gap by 3% on average."}, "notes": ["In a magnet one shift for all transitions is crude, and those within an ion's own shell, which colour many such crystals, are missing. If p, d or f levels of I form a band edge, spin–orbit coupling mixes them, which can brighten a weak or forbidden transition, though not one that parity forbids.", "Spin–orbit coupling, which is left out, narrows the band gap by an estimated 0.13 eV, and may move the onsets by as much.", "The onsets share the error of HSE06's gap. In our tests on 44 magnetic insulators of 3d metals, HSE06 missed the measured gap, mostly an edge of absorption, by 0.7 eV on average, and was usually too wide.", "The remaining notes are on the crystal's structure and ground state.", "A real form can lie above another if it is made at high pressure or temperature. DFT can also misrank two forms, as r²SCAN puts rutile above anatase, and hcp Co above bcc.", "In our tests on five chlorides and bromides, the gap in r²SCAN with a U was up to 1.5 eV too narrow.", "With spin–orbit coupling a gap in r²SCAN+U+rVV10 is usually too narrow, so it needn't be nearer the real one than the gap without.", "r²SCAN+U+rVV10 can choose the wrong magnetic order, or give one to a crystal that really has none."], "caution": "The crystal's structure or ground state is in some doubt; see the notes after the results.", "values": {"refractive_index_at_long_wavelengths": 2.17, "electronic_permittivity": 4.73, "refractive_index_at_589_nm": 2.78, "refractive_index_at_589_nm_by_polarisation": {"across c": 2.84, "along c": 2.66}, "birefringence_at_long_wavelengths": 0.035, "birefringence_at_589_nm": 0.179, "abbe_number": null, "onset_of_direct_absorption_at_1_per_μm_eV": 2.04, "onset_above_band_gap_eV": 0.16, "onset_of_direct_absorption_at_10_per_μm_eV": 2.19, "direct_absorption_at_589_nm_per_μm": 5.9, "efficiency_of_an_ideal_solar_cell_0.5_μm_thick_by_direct_absorption_percent": 20.2}, "structure": {"cell": {"a": 13.792, "c": 20.461}, "sites": [["Cs", "18e", 0.3392, 0, 0.25], ["Cr", "12c", 0, 0, 0.1628], ["I", "18e", 0.8428, 0, 0.25], ["I", "36f", -0.0017, 0.1649, 0.0921]], "relaxed_in": "r²SCAN+U+rVV10 (U = 1 eV on Cr)", "starting_structure": "a measured one from the Crystallography Open Database"}, "ground_state": {"method": "r²SCAN+U+rVV10", "program": "dft", "energy_above_hull_meV_per_atom": 16, "magnetic_order": "antiferromagnetic"}, "notes_on_the_results": {"notes": ["Every transition is moved up by 0.68 eV, which makes the least direct gap 1.88 eV, as in HSE06. That is also its band gap.", "The transition across r²SCAN+U+rVV10's least direct gap, at Γ, is forbidden or nearly so: its Kane energy 2|p|²/m is under 0.01 eV. The first transition at that point whose mean Kane energy is 1 eV or more lies 2.06 eV higher.", "The polarisations' onsets lie close together: their spread, from where one reaches 1 per μm to where all do, is 0.02 eV.", "Up to 9 eV, the mean ε₂, smoothed by 0.1 eV, has peaks of 2.9 at 2.5 eV, 3.8 at 4.4 eV and 5.3 at 7.8 eV.", "Light of 589 nm lies above the direct gap, so the index there is the real part of a complex one, which we haven't tested and which can change fast with the wavelength. The mean index doesn't rise from 656 nm to 486, where it is 2.47 and 2.29, so it has no Abbe number.", "Sunlight (AM1.5G) offers 17.5 mA/cm² above the band gap of 1.88 eV, of which a film 500 nm thick on a mirror, with no reflection at its front, absorbs 14.0. With only the radiative loss of a perfect absorber with that gap, a film's efficiency would be 20.2%.", "The remaining notes are on the crystal's structure and ground state.", "Its volume ends 6% smaller than in the measured structure from which it began, which is beyond the usual error.", "The crystal lies 16 meV per atom above another structure of this formula, a measured one (COD 1530275) in space group P6_3/mmc.", "The ground state's band edges weren't searched for again with spin–orbit coupling, so its gap with that may be too wide."]}, "run_times": {"this_property": ["HSE06 single point with band energies (28 atoms, 4 k-points, bands at 3 k-points, spin-polarised): 3.7 min on 32 vCPUs (Intel Xeon).", "r²SCAN+U+rVV10 single point with independent-particle optics (28 atoms, 50 k-points, 414 bands, k·p interpolation between the k-points, spin-polarised): 7.0 min on 16 vCPUs (Intel Xeon).", "r²SCAN+U+rVV10 single point with independent-particle optics (28 atoms, 50 k-points, 1 k-point for the optics, 69 empty bands, spin-polarised): 6.8 min on 16 vCPUs (Intel Xeon).", "Together these used 5.7 vCPU-hours."]}}